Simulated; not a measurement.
{"material": "amorphous SiO₂/largely crystalline HfO₂ with an oxide layer of 75% Li and 25% Ga", "family": "dipole layers between amorphous silica and largely crystalline hafnia", "design": {"dopant": "Li", "codopant": "Ga", "share": 25}, "added_cations_1e14_per_cm2": {"Ga": 1.81, "Li": 5.44}, "method": "Learned potentials made this structure. NEP89 quenched the two films, and PET-MAD relaxed them, and then, with every mass set to 25 u, melted the middle of the stack at 5000 K, held it at 3200 K for 4.5 ps, cooled it to 1400 K in 9 ps and then to 100 K, and relaxed it. r²SCAN at 500 eV (PAW, Γ point, dipole correction) then relaxed it for up to 12 steps, towards 0.12 eV/Å. Atoms tagged 0 stayed where the potentials put them, and those tagged 2 moved as one body. The undoped stacks' and crystalline oxides' values were calculated beforehand in the DFT code, with the same PAW files. A threshold shift is the vacuum step of a blank, which is the same stack with a layer of HfO₂, less this stack's.", "check_against_measurements": "This method missed its check: for six elements, differences between mean shifts were 0.32 V off, where 0.25 was allowed and predicting no change gives 0.44. That supports a large change's direction, and not its size. The other quantities are unchecked. No measured shift was compared for Ga. No measured shift was compared for Li.", "limits": "There is no silicon channel, gate metal or fixed charge, and the layer was put at the interface by hand. The potentials have no explicit long-range electrostatics. PET-MAD's energies favour large dipoles more than r²SCAN's do, so it probably exaggerates differences between layers. The slab's free faces can set its gap. The melt's height is fixed by an assumed volume for each oxide, which the added thickness mostly repeats.", "note": "This is one small glass. Its step scatters from glass to glass by 0.6 to 1.2 V, depending on the layer, so only the mean of many is a prediction. A state's shares are as the DFT code divides it among the atoms, and another division would give other shares.", "zero_of_the_shifts": "The blank only adds HfO₂ to HfO₂, which should shift nothing, yet its vacuum step lies 0.26 ± 0.05 V from that of the stack with no layer, for an unknown cause. So the zero of these shifts is unsure by about that much, and those from the blank were mostly more negative than the measured ones.", "threshold_shift_of_all_cells_V": {"mean": -0.715, "standard_error": 0.075, "cells": 126, "mean_from_the_stack_with_no_layer": -0.449}, "r2SCAN": {"vacuum_step_hafnia_less_silica_eV": 1.748, "slab_gap_eV": 2.682, "highest_filled_state_shares": {"O": 0.94, "Si": 0.0, "Hf": 0.04, "Li": 0.01, "Ga": 0.0}, "lowest_empty_state_shares": {"O": 0.7, "Si": 0.26, "Hf": 0.0, "Li": 0.04, "Ga": 0.0}, "threshold_shift_V": -3.144, "largest_force_left_eV_per_angstrom": 0.114, "dopants": {"Ga": {"effective_coordination_number": 3.39, "oxygen_bond_angstrom": 1.824, "share_of_its_oxygens_on_Si": 0.43, "share_of_its_oxygens_on_Hf": 0.57}, "Li": {"effective_coordination_number": 3.09, "oxygen_bond_angstrom": 1.917, "share_of_its_oxygens_on_Si": 0.59, "share_of_its_oxygens_on_Hf": 0.59}}, "Si_O_Si_bridges": 44, "oxygens_on_one_Si": 8, "O_O_bonds": 0}, "structure_from_the_learned_potentials": {"cell_angstrom": [10.5, 10.5, 28.0], "elements": "O O Si O Si O O O O O Si Si O O O O O O O Si O O Si O O O O O Si O O O O Si O Si O Si O O Si O O O Si O O O Si O Si Si Si Si Si O O O O O O O O O Si Si Si Si O Si O Si O O O Hf O O O O O O O Hf Hf O O O O O Hf Hf O O O O O O Hf Hf O O Hf O Hf O O Hf Hf O Hf Hf O O Hf O Hf O O Hf O O O O O O Hf O Hf O O Hf O O O Hf O Hf Hf O O Hf Hf O Li Ga Li O Li Li Li O O O Ga Li O O", "tags": "11101100100001111100010011001010101110101001101101000000001100000111111121221212111222211121221111211111122112211222122221212222112211121122211211111111111111", "positions_angstrom": [[2.484, 3.572, 11.888], [10.246, 4.664, 9.63], [2.28, 0.48, 9.589], [2.556, 7.418, 8.805], [1.576, 2.244, 12.08], [8.421, 0.99, 12.979], [2.048, 0.667, 7.978], [3.734, 3.728, 6.045], [1.658, 9.536, 9.942], [0.396, 8.59, 7.761], [4.088, 7.032, 8.455], [5.14, 9.681, 6.926], [4.251, 5.845, 7.367], [2.401, 1.493, 13.225], [4.964, 0.525, 12.252], [4.015, 2.946, 18.806], [0.14, 7.34, 9.978], [0.872, 5.641, 11.783], [7.866, 5.01, 7.656], [4.957, 4.532, 6.729], [5.914, 10.472, 8.127], [8.28, 10.454, 9.323], [1.022, 4.642, 8.618], [4.654, 8.32, 7.665], [6.31, 1.547, 10.196], [6.092, 9.466, 10.331], [7.579, 8.41, 7.956], [7.849, 2.363, 8.395], [9.013, 2.298, 12.298], [9.134, 9.117, 5.884], [0.083, 2.578, 12.605], [1.551, 3.405, 7.706], [7.205, 4.202, 10.019], [1.189, 8.236, 9.109], [6.966, 9.4, 13.949], [10.207, 5.945, 10.69], [5.32, 7.778, 12.484], [7.139, 3.821, 8.475], [3.531, 5.94, 11.772], [9.204, 5.132, 5.513], [2.313, 5.054, 11.287], [6.347, 9.361, 5.85], [3.873, 10.435, 6.253], [2.272, 4.935, 9.635], [5.241, 0.392, 10.739], [7.524, 7.031, 5.769], [6.156, 5.472, 11.898], [1.578, 1.517, 10.606], [2.306, 0.413, 6.395], [3.922, 0.62, 9.746], [7.704, 5.474, 6.107], [7.001, 9.549, 8.951], [0.225, 5.644, 5.9], [2.143, 3.384, 6.165], [7.676, 8.526, 6.331], [5.615, 3.677, 7.946], [6.231, 4.824, 5.7], [2.024, 1.841, 5.661], [4.951, 6.792, 9.826], [9.001, 2.027, 10.702], [0.423, 7.21, 5.444], [0.58, 5.734, 7.494], [1.295, 9.807, 5.729], [1.266, 4.502, 5.336], [0.193, 8.676, 6.169], [5.0, 6.573, 11.501], [7.554, 4.83, 11.47], [7.897, 1.47, 9.73], [8.719, 5.975, 11.306], [8.13, 10.479, 14.298], [7.526, 1.055, 15.335], [2.429, 0.543, 14.573], [9.187, 6.848, 20.83], [3.69, 0.182, 18.854], [7.438, 9.6, 22.603], [5.69, 8.312, 22.224], [6.048, 8.09, 16.588], [2.192, 4.328, 20.64], [3.842, 8.171, 18.334], [3.941, 1.918, 22.662], [5.742, 2.643, 16.935], [9.19, 2.721, 16.926], [8.149, 3.693, 12.498], [9.194, 3.069, 22.228], [0.439, 0.484, 21.129], [5.695, 4.32, 20.643], [0.443, 1.918, 22.657], [5.857, 5.266, 16.897], [4.449, 6.45, 14.853], [7.454, 2.943, 18.787], [9.188, 8.312, 22.222], [9.132, 9.253, 18.559], [3.935, 9.602, 22.598], [7.439, 7.16, 22.65], [2.233, 2.517, 17.131], [2.072, 9.533, 14.139], [3.974, 5.406, 19.001], [7.361, 8.136, 18.745], [7.439, 5.729, 21.123], [7.496, 1.403, 17.37], [7.51, 0.171, 19.038], [9.249, 5.404, 16.914], [5.608, 9.166, 18.438], [0.423, 3.031, 18.806], [2.137, 9.176, 18.588], [3.936, 7.162, 22.649], [3.939, 4.357, 22.595], [2.266, 4.149, 18.5], [0.346, 1.612, 17.354], [0.435, 9.603, 22.594], [3.938, 5.731, 21.123], [7.486, 6.702, 17.218], [5.716, 0.193, 17.226], [7.443, 1.916, 22.664], [3.94, 0.484, 21.136], [0.441, 4.359, 22.591], [5.988, 7.671, 14.601], [5.693, 9.57, 20.645], [2.19, 6.85, 20.826], [5.694, 3.066, 22.23], [2.192, 1.598, 20.841], [9.26, 0.195, 17.194], [5.689, 6.844, 20.833], [0.668, 0.233, 18.867], [2.187, 9.574, 20.64], [9.192, 4.323, 20.64], [2.192, 3.07, 22.226], [5.692, 1.595, 20.848], [4.084, 1.532, 17.336], [9.461, 9.606, 14.543], [9.19, 1.598, 20.844], [7.441, 0.481, 21.136], [0.348, 5.486, 19.035], [7.466, 5.49, 18.939], [7.343, 6.327, 15.003], [2.188, 8.314, 22.219], [2.01, 5.576, 17.066], [5.69, 4.091, 18.54], [0.438, 5.733, 21.118], [7.444, 4.356, 22.598], [9.183, 9.573, 20.643], [9.17, 4.079, 18.521], [0.375, 6.717, 17.434], [0.44, 7.163, 22.645], [5.149, 1.787, 8.556], [0.583, 9.436, 15.252], [8.568, 4.871, 15.188], [5.268, 3.421, 14.204], [5.84, 1.902, 15.042], [4.331, 2.263, 13.128], [6.013, 9.439, 12.436], [1.332, 8.545, 16.694], [0.424, 8.094, 18.988], [9.181, 7.89, 17.005], [5.242, 4.866, 15.154], [3.828, 6.527, 17.278], [3.779, 0.914, 15.355], [1.096, 0.803, 15.565]]}, "structure_after_r2SCAN": {"cell_angstrom": [10.5, 10.5, 28.0], "elements": "O O Si O Si O O O O O Si Si O O O O O O O Si O O Si O O O O O Si O O O O Si O Si O Si O O Si O O O Si O O O Si O Si Si Si Si Si O O O O O O O O O Si Si Si Si O Si O Si O O O Hf O O O O O O O Hf Hf O O O O O Hf Hf O O O O O O Hf Hf O O Hf O Hf O O Hf Hf O Hf Hf O O Hf O Hf O O Hf O O O O O O Hf O Hf O O Hf O O O Hf O Hf Hf O O Hf Hf O Li Ga Li O Li Li Li O O O Ga Li O O", "tags": "11101100100001111100010011001010101110101001101101000000001100000111111121221212111222211121221111211111122112211222122221212222112211121122211211111111111111", "positions_angstrom": [[2.433, 3.519, 11.927], [10.232, 4.66, 9.604], [2.287, 0.471, 9.595], [2.556, 7.418, 8.805], [1.563, 2.168, 12.092], [8.44, 0.834, 12.876], [2.048, 0.667, 7.978], [3.734, 3.728, 6.045], [1.651, 9.533, 9.937], [0.396, 8.59, 7.761], [4.088, 7.032, 8.455], [5.14, 9.681, 6.926], [4.251, 5.845, 7.367], [2.36, 1.309, 13.168], [4.942, 0.43, 12.256], [4.109, 2.527, 18.718], [0.139, 7.321, 9.963], [0.857, 5.608, 11.771], [7.866, 5.01, 7.656], [4.957, 4.532, 6.729], [5.914, 10.472, 8.127], [8.282, 10.455, 9.297], [1.022, 4.642, 8.618], [4.654, 8.32, 7.665], [6.317, 1.503, 10.218], [6.091, 9.425, 10.307], [7.579, 8.41, 7.956], [7.849, 2.363, 8.395], [9.012, 2.196, 12.287], [9.134, 9.117, 5.884], [0.071, 2.487, 12.626], [1.551, 3.405, 7.706], [7.202, 4.174, 10.018], [1.189, 8.236, 9.109], [7.107, 9.134, 13.842], [10.197, 5.928, 10.687], [5.298, 7.728, 12.436], [7.139, 3.821, 8.475], [3.525, 5.869, 11.741], [9.204, 5.132, 5.513], [2.292, 4.992, 11.306], [6.347, 9.361, 5.85], [3.873, 10.435, 6.253], [2.262, 4.892, 9.645], [5.256, 0.329, 10.751], [7.524, 7.031, 5.769], [6.155, 5.414, 11.893], [1.571, 1.526, 10.57], [2.306, 0.413, 6.395], [3.928, 0.589, 9.755], [7.704, 5.474, 6.107], [7.001, 9.549, 8.951], [0.225, 5.644, 5.9], [2.143, 3.384, 6.165], [7.676, 8.526, 6.331], [5.615, 3.677, 7.946], [6.231, 4.824, 5.7], [2.024, 1.841, 5.661], [4.95, 6.743, 9.806], [9.024, 2.022, 10.671], [0.423, 7.21, 5.444], [0.58, 5.734, 7.494], [1.295, 9.807, 5.729], [1.266, 4.502, 5.336], [0.193, 8.676, 6.169], [4.988, 6.508, 11.495], [7.555, 4.766, 11.49], [7.899, 1.463, 9.73], [8.712, 5.92, 11.305], [8.249, 10.237, 14.178], [7.651, 0.77, 15.251], [2.472, 0.276, 14.47], [9.261, 6.405, 20.746], [3.761, -0.225, 18.733], [7.512, 9.158, 22.52], [5.764, 7.869, 22.14], [6.16, 7.745, 16.479], [2.266, 3.886, 20.556], [3.945, 7.768, 18.253], [4.016, 1.475, 22.578], [5.818, 2.283, 16.834], [9.284, 2.32, 16.871], [8.158, 3.605, 12.484], [9.268, 2.627, 22.144], [0.513, 0.042, 21.045], [5.77, 3.877, 20.559], [0.517, 1.476, 22.573], [5.906, 4.936, 16.818], [4.633, 6.13, 14.598], [7.524, 2.526, 18.71], [9.262, 7.87, 22.138], [9.226, 8.847, 18.473], [4.009, 9.16, 22.514], [7.513, 6.718, 22.566], [2.302, 2.135, 17.07], [2.159, 9.275, 13.993], [4.05, 4.98, 18.914], [7.44, 7.722, 18.654], [7.513, 5.286, 21.04], [7.575, 1.01, 17.306], [7.563, -0.267, 18.935], [9.326, 5.011, 16.823], [5.702, 8.796, 18.353], [0.495, 2.604, 18.763], [2.23, 8.754, 18.517], [4.011, 6.72, 22.566], [4.013, 3.915, 22.512], [2.337, 3.735, 18.43], [0.423, 1.212, 17.319], [0.509, 9.161, 22.51], [4.012, 5.289, 21.04], [7.576, 6.318, 17.148], [5.787, -0.179, 17.109], [7.518, 1.473, 22.581], [4.014, 0.042, 21.052], [0.515, 3.916, 22.507], [6.147, 7.371, 14.521], [5.767, 9.128, 20.561], [2.264, 6.408, 20.742], [5.768, 2.624, 22.146], [2.266, 1.156, 20.758], [9.33, -0.209, 17.106], [5.763, 6.402, 20.75], [0.726, -0.21, 18.787], [2.261, 9.132, 20.556], [9.266, 3.881, 20.556], [2.266, 2.627, 22.142], [5.767, 1.152, 20.764], [4.164, 1.159, 17.243], [9.625, 9.415, 14.321], [9.264, 1.156, 20.76], [7.515, 0.039, 21.053], [0.421, 5.062, 18.93], [7.548, 5.074, 18.839], [7.461, 5.971, 14.894], [2.262, 7.872, 22.135], [2.107, 5.186, 16.993], [5.767, 3.699, 18.449], [0.513, 5.291, 21.034], [7.518, 3.914, 22.514], [9.258, 9.131, 20.559], [9.247, 3.673, 18.447], [0.464, 6.305, 17.338], [0.514, 6.72, 22.562], [5.13, 1.794, 8.642], [0.681, 9.098, 15.158], [8.7, 4.566, 15.097], [5.472, 3.144, 14.077], [6.018, 1.675, 15.002], [4.324, 1.927, 13.353], [5.86, 9.394, 12.605], [1.42, 8.176, 16.57], [0.522, 7.661, 18.881], [9.269, 7.506, 16.905], [5.419, 4.578, 15.046], [3.895, 6.093, 17.345], [3.855, 0.7, 15.17], [1.184, 0.454, 15.512]]}, "run_times": ["melt and quench of 2 cells with the learned potential PET-MAD, 64 runs (158 atoms): 2,067 to 6,569 s each on 4 vCPUs (AMD EPYC, Intel Xeon).", "r²SCAN relaxation, 126 runs (158 atoms): 96 to 869 s each on 16 vCPUs (AMD EPYC, Intel Xeon).", "HSE06 single point, 4 runs (158 atoms): 362 to 880 s each on 16 vCPUs (AMD EPYC, Intel Xeon)."]}